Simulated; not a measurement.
{"formula": "LiV3O6(TeO3)2", "space_group": "P-1", "property": "electric field gradients and quadrupole couplings", "method": {"name": "r²SCAN", "program": "dft", "known_error": "In our tests on 74 crystals, 83 quadrupole couplings of various elements lay typically 10% from the measured ones, and within 25% four times in five, though small ones can be far off."}, "notes": ["The gradients are for atoms at rest. Vzz is the tensor's principal value of largest size. A coupling is the size of eQVzz/h, for the isotope's tabulated quadrupole moment Q (Stone, IAEA, INDC(NDS)-0833, 2021). A site's number counts its element's sites in the structure's order.", "Spin–orbit coupling is left out, which can move the gradients at and beside Te. In our tests it moved some heavy elements' by next to nothing, and Bi's in Bi₂Se₃ by over half.", "The remaining notes are on the crystal's structure and ground state.", "In our tests on thirteen oxides of pentavalent V, the gap in r²SCAN was from 13% narrower than the measured one to 30% wider, and more often wider."], "caution": "Some of these results are doubtful; see the notes after them.", "structure": {"cell": {"a": 6.208, "b": 7.189, "c": 10.637, "alpha": 92.16, "beta": 93.18, "gamma": 104.29}, "sites": [["Li", "2i", 0.2101, 0.2495, 0.3926], ["V", "2i", 0.3385, 0.7874, 0.7483], ["V", "2i", 0.3806, 0.8052, 0.083], ["V", "2i", 0.3856, 0.7725, 0.4204], ["Te", "2i", 0.1338, 0.1781, 0.7105], ["Te", "2i", 0.1692, 0.2192, 0.0935], ["O", "2i", 0.0909, 0.9045, 0.7098], ["O", "2i", 0.1468, 0.8733, 0.3845], ["O", "2i", 0.1525, 0.9487, 0.0946], ["O", "2i", 0.1807, 0.5761, 0.7449], ["O", "2i", 0.2061, 0.6004, 0.0776], ["O", "2i", 0.2749, 0.5477, 0.4088], ["O", "2i", 0.2948, 0.2211, 0.5654], ["O", "2i", 0.3621, 0.2683, 0.9611], ["O", "2i", 0.3767, 0.8799, 0.9068], ["O", "2i", 0.3754, 0.2745, 0.235], ["O", "2i", 0.4182, 0.8417, 0.5816], ["O", "2i", 0.4796, 0.844, 0.2456]], "relaxed_in": "r²SCAN", "starting_structure": "a measured one from the Crystallography Open Database"}, "values": {"sites": {"Li": {"Vzz_1e21_V_per_m2": -0.149, "asymmetry": 0.86, "isotope": "7Li", "quadrupole_coupling_size_MHz": 0.145, "highest_NQR_line_MHz": 0.081}, "V1": {"Vzz_1e21_V_per_m2": -4.74, "asymmetry": 0.58, "Vzz_axis": "towards a neighbouring O", "isotope": "51V", "quadrupole_coupling_size_MHz": 5.95, "highest_NQR_line_MHz": 1.23}, "V2": {"Vzz_1e21_V_per_m2": 2.63, "asymmetry": 0.74, "Vzz_axis": "at 71° to its shortest bond (to O)", "isotope": "51V", "quadrupole_coupling_size_MHz": 3.3, "highest_NQR_line_MHz": 0.666}, "V3": {"Vzz_1e21_V_per_m2": -2.25, "asymmetry": 0.92, "Vzz_axis": "at 65° to its shortest bond (to O)", "isotope": "51V", "quadrupole_coupling_size_MHz": 2.83, "highest_NQR_line_MHz": 0.55}, "Te1": {"Vzz_1e21_V_per_m2": -45.6, "asymmetry": 0.24}, "Te2": {"Vzz_1e21_V_per_m2": -51.2, "asymmetry": 0.17}, "O1": {"Vzz_1e21_V_per_m2": 9.18, "asymmetry": 0.43, "isotope": "17O", "quadrupole_coupling_size_MHz": 5.68, "highest_NQR_line_MHz": 1.65}, "O2": {"Vzz_1e21_V_per_m2": 9.98, "asymmetry": 0.26, "isotope": "17O", "quadrupole_coupling_size_MHz": 6.18, "highest_NQR_line_MHz": 1.83}, "O3": {"Vzz_1e21_V_per_m2": 9.64, "asymmetry": 0.34, "isotope": "17O", "quadrupole_coupling_size_MHz": 5.97, "highest_NQR_line_MHz": 1.75}, "O4": {"Vzz_1e21_V_per_m2": 1.79, "asymmetry": 0.59, "isotope": "17O", "quadrupole_coupling_size_MHz": 1.11, "highest_NQR_line_MHz": 0.313}, "O5": {"Vzz_1e21_V_per_m2": 1.55, "asymmetry": 0.77, "isotope": "17O", "quadrupole_coupling_size_MHz": 0.958, "highest_NQR_line_MHz": 0.263}, "O6": {"Vzz_1e21_V_per_m2": -0.89, "asymmetry": 0.85, "isotope": "17O", "quadrupole_coupling_size_MHz": 0.549, "highest_NQR_line_MHz": 0.149}, "O7": {"Vzz_1e21_V_per_m2": 10.2, "asymmetry": 0.5, "isotope": "17O", "quadrupole_coupling_size_MHz": 6.3, "highest_NQR_line_MHz": 1.81}, "O8": {"Vzz_1e21_V_per_m2": 10.4, "asymmetry": 0.32, "isotope": "17O", "quadrupole_coupling_size_MHz": 6.43, "highest_NQR_line_MHz": 1.89}, "O9": {"Vzz_1e21_V_per_m2": 4.0, "asymmetry": 0.63, "isotope": "17O", "quadrupole_coupling_size_MHz": 2.48, "highest_NQR_line_MHz": 0.697}, "O10": {"Vzz_1e21_V_per_m2": 10.8, "asymmetry": 0.33, "isotope": "17O", "quadrupole_coupling_size_MHz": 6.69, "highest_NQR_line_MHz": 1.97}, "O11": {"Vzz_1e21_V_per_m2": 4.38, "asymmetry": 0.67, "isotope": "17O", "quadrupole_coupling_size_MHz": 2.71, "highest_NQR_line_MHz": 0.757}, "O12": {"Vzz_1e21_V_per_m2": -4.65, "asymmetry": 0.3, "isotope": "17O", "quadrupole_coupling_size_MHz": 2.88, "highest_NQR_line_MHz": 0.849}}}, "ground_state": {"method": "r²SCAN", "program": "dft", "energy_above_hull_meV_per_atom": 0, "magnetic_order": "none"}, "notes_on_the_results": {"notes": ["By Löwdin's projections, V1's d orbitals hold 3.21 electrons, and dxy + dx²−y² − (dxz + dyz)/2 − dz² is +0.04, with z along the axis of Vzz; V2's d orbitals hold 3.20 electrons, and dxy + dx²−y² − (dxz + dyz)/2 − dz² is +0.11, with z along the axis of Vzz; V3's d orbitals hold 3.21 electrons, and dxy + dx²−y² − (dxz + dyz)/2 − dz² is +0.01, with z along the axis of Vzz. These counts move charge from anions to cations, so they compare only between sites with like neighbours, and to about 0.03 electron. A positive imbalance makes Vzz more positive, but uneven p orbitals, which aren't counted, often outweigh it.", "Where the asymmetry is near 1, Vzz's sign and axis say little."]}, "run_times": {"this_property": ["r²SCAN single point with electric field gradients (36 atoms, 90 k-points): 28 s on 16 vCPUs (AMD EPYC).", "r²SCAN single point (36 atoms, 90 k-points): 47 s on 16 vCPUs (Intel Xeon).", "Together these used 20 vCPU-minutes."]}}